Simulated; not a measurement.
{"step": "Si–Si + H₂ → Si–H + H–Si", "site": "a vacancy of O", "place": "5.0 Å into the amorphous SiO₂ from interface 1, 4H-SiC(11-20) under SiO₂", "stack": "SiO₂ on 4H-SiC(11-20)", "series": ["the step Si–Si + H₂ → Si–H + H–Si, at the O vacancy of amorphous SiO₂ in a stack of SiO₂ on 4H-SiC(11-20), by its depth at interface 1, 4H-SiC(11-20) under SiO₂"], "model": "The clean cell has 247 atoms and is 10.7 × 10.1 Å in the plane. It repeats 15 Å of 4H-SiC and 11 Å of amorphous SiO₂, with no vacuum. In the plane the 4H-SiC has r²SCAN's lattice constant (a = 3.078 Å). The film is one small, fully bonded network of about 2.2 g/cm³, which stands in for the glass. Interface 1 has seven Si–O, four C–Si and three C–O bonds to the film. Interface 2 has seven Si–O, five C–Si and two C–O bonds to the film. The cell is one of 48 networks that were annealed by switching bonds under a model of springs, with four H atoms on chosen sorts of site. The learned potential PET-MAD relaxed the lowest, and r²SCAN chose among eight for a low energy, a clean gap, a small field in the channel and a usual density. The cell was aged until 47 anneals and pushes with PET-MAD proposed nothing that r²SCAN put 0.01 eV lower. r²SCAN then relaxed its atoms and its period. A real interface has many local structures, and this is only one.", "method": "Plane-wave PAW DFT in our DFT code, with waves that fade out about a cutoff of 510 eV and end at 561, the one k-point (¼, ¼, ¼) and 0.01 eV of Gaussian smearing. A model of springs sketched routes for this step, with its possible partners and the sides from which they meet. A learned potential followed those, and proposed 4 routes. The meta-GGA r²SCAN took a single point at each one's top, and relaxed the ends of the lowest 3, with all atoms free in a fixed lattice. It ran a climbing-image nudged elastic band of five inner images on 1 of them. The screened hybrid HSE06 then relaxed that route's ends and band again. The values in the double range-separated hybrid HISS are single points on HSE06's structures. The values in r²SCAN+rVV10 and the GGA RPBE are single points on r²SCAN's structures. The periodic images of each stage's fitted dipole are removed by this study's own model of layered dielectrics. Every functional's start, top and end were solved with a search for lower electronic states. This is one step at one site of one model, and another mechanism can be lower. The energies have no vibrations, tunnelling or temperature.", "known_errors": "Against 10 measured activation energies of H₂'s reaction with dangling bonds and of the H's loss, with zero-point terms, HSE06 was 0.35 eV off on average (16% of their size). That missed our marks, but beat predicting no change between like cases. The others' mean misses were: HISS 0.36 eV (17%), r²SCAN 0.39 eV (18%). At the Si and Ge of a channel, its barriers counted from H₂ in the gas were on average 0.33 eV too low (21%), and its energies to free an H atom 0.48 eV too high (18%). Some of the measured barriers count from H₂ dissolved in the oxide, which could move that first error by 0.1 eV (6%) either way. Those are all in Si, SiGe, SiC or SiO₂, and no other material's, passivant's or step's energy was checked. In 162 cases drawn at random, a wider search from another seed found a top over 0.1 eV lower in r²SCAN for 11, by up to 1.05 eV (65% of its barrier). In 124 cases, VASP's r²SCAN barrier on the same structures differed by 0.01 eV on average (0.9%). A site alone was relaxed once from the clean stack's structure, with no search for lower forms. ", "conventions": "The reaction energy is the end's less the start's. Each is this route's own local minimum, with the reactants or the products side by side, and their lowest form can lie well under it. Atoms keep their numbers in the clean stack, but for added ones and the site's own H, which follow those, and z runs across the layers. Each near atom is given in one periodic image, so a bond may cross the cell's edge. An IAO charge is an atom's charge in our DFT code's intrinsic atomic orbitals.", "bonds_in_HSE06": {"broken": ["Si187–Si190", "H248–H249"], "formed": ["Si187–H249", "Si190–H248"]}, "barrier_eV": {"HSE06": 1.92, "HISS": 1.96, "r²SCAN": 1.89, "r²SCAN+rVV10": 1.88, "RPBE": 2.09}, "reverse_barrier_eV": {"HSE06": 3.05, "HISS": 3.42, "r²SCAN": 2.98, "r²SCAN+rVV10": 2.97, "RPBE": 2.56}, "reaction_energy_eV": {"HSE06": -1.13, "HISS": -1.46, "r²SCAN": -1.09, "r²SCAN+rVV10": -1.08, "RPBE": -0.46}, "eV over the neutral site alone and H₂ in the gas": {"start": {"HSE06": 0.18, "HISS": 0.14, "r²SCAN": 0.12, "r²SCAN+rVV10": 0.02, "RPBE": 0.41}, "top": {"HSE06": 2.1, "HISS": 2.1, "r²SCAN": 2.01, "r²SCAN+rVV10": 1.9, "RPBE": 2.5}, "end": {"HSE06": -0.95, "HISS": -1.32, "r²SCAN": -0.98, "r²SCAN+rVV10": -1.07, "RPBE": -0.06}}, "agreement_of_the_functionals": {"spread_of_the_barrier": "0.21 eV, or 11% of HSE06's barrier", "all_give_the_reaction_energy_one_sign": true}, "paths": {"HSE06": {"distance_along_it_angstrom": [0.0, 0.91, 1.78, 2.59, 3.68, 5.05, 6.25], "uncorrected_energy_eV": [0.0, 0.06, 0.16, 0.52, 1.92, -0.67, -1.13], "lengths_angstrom": {"Si187–Si190": [2.47, 2.48, 2.49, 2.6, 2.91, 3.38, 3.46], "Si187–H249": [2.95, 2.66, 2.54, 2.3, 1.68, 1.46, 1.45], "Si190–H248": [3.15, 2.95, 2.72, 2.45, 1.9, 1.44, 1.46], "H248–H249": [0.74, 0.74, 0.74, 0.75, 1.01, 1.93, 2.21]}}, "r²SCAN": {"distance_along_it_angstrom": [0.0, 1.02, 2.24, 3.42, 4.3, 5.32, 6.14], "uncorrected_energy_eV": [0.0, 0.09, 0.44, 1.89, 0.03, -0.93, -1.09], "lengths_angstrom": {"Si187–Si190": [2.48, 2.49, 2.59, 2.92, 3.24, 3.45, 3.48], "Si187–H249": [2.9, 2.61, 2.32, 1.69, 1.48, 1.45, 1.45], "Si190–H248": [3.15, 2.88, 2.5, 1.91, 1.46, 1.45, 1.46], "H248–H249": [0.74, 0.74, 0.74, 1.02, 1.68, 2.07, 2.21]}}}, "hydrogen's_vibrations_in_r²SCAN": {"moving_atoms_with_all_others_held": ["H248", "H249"], "harmonic_modes_per_cm": {"start": [196, 257, 294, 363, 424, 4433], "top": ["1172i", 583, 1059, 1173, 1717, 1982], "end": [790, 841, 941, 1040, 2333, 2406], "H₂ in the gas": [4437]}, "zero_point_energy_to_add_eV": {"barrier": {"H": 0.034, "D": 0.024}, "top_over_H₂_in_the_gas": {"H": 0.13, "D": 0.09}, "reverse_barrier": {"H": -0.114, "D": -0.08}, "reaction_energy": {"H": 0.148, "D": 0.104}}}, "rates": {"about": "Estimates as (kT/h) exp(−barrier/kT), with any zero-point term above, and with no entropy or tunnelling. They are for atoms that already lie as at that end, so the supply of a reactant isn't in them. A barrier under 0.15 eV has none, nor has a path with no top between its ends, or an end that is held or that lies over a dip. The isotope ratio is from the harmonic partition functions of the modes above. An error of 0.1 eV is a factor of 18 at 125 °C, and of 6 at 400 °C.", "forward at 125 °C": {"log10_per_second": {"HSE06": -11.8, "HISS": -12.3, "r²SCAN": -11.4, "r²SCAN+rVV10": -11.3, "RPBE": -14.0}, "spread_in_decades": 2.7, "rate_over_that_with_D_for_every_moving_H": 1.7}, "forward at 400 °C": {"log10_per_second": {"HSE06": -1.5, "HISS": -1.8, "r²SCAN": -1.3, "r²SCAN+rVV10": -1.2, "RPBE": -2.8}, "spread_in_decades": 1.6, "rate_over_that_with_D_for_every_moving_H": 1.9}, "reverse at 125 °C": {"log10_per_second": {"HSE06": -24.2, "HISS": -28.9, "r²SCAN": -23.4, "r²SCAN+rVV10": -23.2, "RPBE": -18.0}, "spread_in_decades": 10.9, "rate_over_that_with_D_for_every_moving_H": 2.8}, "reverse at 400 °C": {"log10_per_second": {"HSE06": -8.8, "HISS": -11.6, "r²SCAN": -8.3, "r²SCAN+rVV10": -8.2, "RPBE": -5.2}, "spread_in_decades": 6.4, "rate_over_that_with_D_for_every_moving_H": 2.0}}, "electrons_in_HSE06": {"gap of 4H-SiC, eV": 3.13, "start": {"iao_charges": {"H248": 0.01, "H249": -0.01, "Si187": 1.39, "Si190": 1.4}}, "top": {"iao_charges": {"H248": 0.04, "H249": -0.07, "Si187": 1.58, "Si190": 1.26}, "localised orbitals over the valence edge of 4H-SiC": [{"eV": 0.43, "spin": "both", "filling": 1.0, "largest_shares": {"Si190": 0.24, "H249": 0.21, "H248": 0.17, "O225": 0.06}}]}, "end": {"iao_charges": {"H248": -0.21, "H249": -0.18, "Si187": 1.58, "Si190": 1.59}}}, "ends_in_HSE06": {"start": [{"atom": "H248", "bonds_angstrom": {"H249": 0.742}}, {"atom": "H249", "bonds_angstrom": {"H248": 0.742}}, {"atom": "Si187", "bonds_angstrom": {"O219": 1.625, "O238": 1.632, "O236": 1.665, "Si190": 2.472}, "bond_angles_degrees": [100.2, 102.2, 103.1, 106.5, 113.3, 131.5]}, {"atom": "Si190", "bonds_angstrom": {"O246": 1.619, "O232": 1.631, "O225": 1.635, "Si187": 2.472}, "bond_angles_degrees": [102.4, 103.6, 108.4, 111.5, 112.6, 118.0]}], "end": [{"atom": "H248", "bonds_angstrom": {"Si190": 1.458}}, {"atom": "H249", "bonds_angstrom": {"Si187": 1.447}}, {"atom": "Si187", "bonds_angstrom": {"H249": 1.447, "O236": 1.606, "O219": 1.619, "O238": 1.619}, "bond_angles_degrees": [104.2, 105.4, 108.8, 111.1, 112.8, 113.8]}, {"atom": "Si190", "bonds_angstrom": {"H248": 1.458, "O246": 1.613, "O225": 1.623, "O232": 1.628}, "bond_angles_degrees": [103.3, 105.3, 108.7, 112.4, 113.0, 113.8]}]}, "near_atoms_in_HSE06_angstrom": {"start": {"H249": [1.4, -0.25, 0.14], "H248": [1.79, -0.18, 0.76], "Si187": [-0.84, 1.66, 0.34], "O236": [-1.07, 1.2, -1.24], "O238": [0.58, 2.47, 0.39], "O201": [-1.97, -1.94, 0.53], "O246": [-0.25, -1.13, 2.25], "Si190": [-0.81, 0.37, 2.45], "O216": [1.68, -1.84, -1.59], "O219": [-2.12, 2.62, 0.61], "Si183": [-1.08, -2.42, 1.79], "O230": [1.78, 0.66, -2.93], "Si185": [2.1, -0.95, -2.88], "Si172": [1.85, 2.98, 1.26], "Si168": [-1.64, 1.55, -2.73], "Si170": [-3.52, -1.88, 0.14], "O237": [1.98, 2.3, 2.71], "O225": [-2.32, 0.36, 3.07], "O232": [0.1, 0.93, 3.68], "O207": [3.25, 2.74, 0.49], "O223": [4.08, 0.33, 1.11], "O194": [-4.25, -0.77, 1.03], "O212": [2.24, -3.06, 1.97], "Si176": [-3.6, 2.87, 1.17], "Si167": [4.38, 1.62, 0.18], "O195": [-1.98, -2.87, 3.03], "O243": [-1.73, 3.19, -2.91], "Si188": [1.06, 2.17, 4.03], "O217": [-3.65, 2.59, 2.76], "Si174": [-3.61, 1.2, 3.59], "O244": [0.09, 3.4, 4.38], "O200": [-0.32, -1.67, 5.69]}, "top, those over 0.1 Å from the start": {"H249": [0.0, 0.0, 0.0], "H248": [-0.31, 0.19, 0.94], "Si187": [-0.71, 1.51, 0.16], "O236": [-1.03, 1.28, -1.42], "O238": [0.63, 2.38, 0.34], "O201": [-1.83, -1.88, 0.62], "O246": [-0.16, -1.26, 2.52], "Si190": [-0.74, 0.25, 2.79], "O219": [-2.08, 2.25, 0.61], "Si183": [-1.02, -2.47, 1.9], "Si172": [1.84, 2.89, 1.3], "Si168": [-1.67, 1.6, -2.85], "Si170": [-3.39, -1.94, 0.21], "O237": [1.84, 2.15, 2.72], "O225": [-2.28, 0.17, 3.36], "O232": [0.16, 0.76, 4.06], "O207": [3.27, 2.64, 0.59], "O223": [4.12, 0.22, 1.08], "O194": [-4.18, -0.83, 1.06], "O212": [2.35, -3.17, 1.93], "Si176": [-3.5, 2.7, 1.2], "Si188": [1.07, 2.09, 4.13], "O217": [-3.52, 2.43, 2.78], "Si174": [-3.58, 1.08, 3.67]}, "end, those over 0.1 Å from the start": {"H249": [-0.69, 0.08, 0.46], "H248": [-0.78, 1.31, 2.3], "Si187": [-0.78, 1.44, -0.03], "O236": [-0.85, 1.28, -1.63], "O238": [0.55, 2.29, 0.34], "O201": [-1.84, -2.04, 0.61], "O246": [-0.2, -1.18, 2.47], "Si190": [-0.76, 0.16, 3.18], "O219": [-2.14, 2.2, 0.39], "Si183": [-0.99, -2.47, 1.91], "Si172": [1.75, 2.78, 1.3], "Si168": [-1.64, 1.62, -2.96], "Si170": [-3.39, -2.01, 0.19], "O237": [1.7, 2.05, 2.74], "O225": [-2.28, -0.01, 3.71], "O232": [0.29, 0.6, 4.35], "O207": [3.18, 2.52, 0.62], "O223": [4.16, 0.13, 1.06], "O194": [-4.12, -0.89, 1.08], "O212": [2.4, -3.27, 1.96], "Si176": [-3.47, 2.63, 1.17], "Si167": [4.37, 1.51, 0.22], "O195": [-1.93, -2.93, 3.12], "O243": [-1.76, 3.26, -3.02], "Si188": [1.07, 2.03, 4.21], "O217": [-3.32, 2.22, 2.72], "Si174": [-3.56, 0.99, 3.73], "O244": [0.03, 3.23, 4.48]}}, "run_times": ["r²SCAN relaxation in our DFT code (247 atoms): 31 s on 16 vCPUs (AMD EPYC).", "r²SCAN single point with a search for lower states in our DFT code, 5 runs (246 to 248 atoms): 78 to 175 s each on 16 vCPUs (AMD EPYC, Intel Xeon).", "sketches of the reaction's routes from a model of springs: 4 s on 2 vCPUs (AMD EPYC).", "searches for saddles and their ends with a learned potential, and not DFT (248 atoms): 38 s on one shared H100.", "r²SCAN single point in our DFT code, 4 runs (248 atoms): 32 to 62 s each on 16 vCPUs (AMD EPYC, AMD EPYC 9755, Intel Xeon).", "r²SCAN relaxation of a reaction's end in our DFT code, 7 runs (246 to 248 atoms): 89 to 196 s each on 16 vCPUs (AMD EPYC, Intel Xeon).", "r²SCAN elastic band in our DFT code (248 atoms): 2,064 s on 16 vCPUs (Intel Xeon).", "HSE06 relaxation in our DFT code (247 atoms): 183 s on 16 vCPUs (AMD EPYC).", "HSE06 single point with a search for lower states in our DFT code (247 atoms): 29 s on one H200.", "HSE06 relaxation of a reaction's end in our DFT code, 2 runs (248 atoms): 206 to 298 s each on 16 vCPUs (AMD EPYC).", "HSE06 elastic band in our DFT code (248 atoms): 8,710 s on 16 vCPUs (Intel Xeon).", "HSE06 single point with a search for lower states in our DFT code, 4 runs (246 to 248 atoms): 26 s each on one H100.", "HSE06 relaxation of a reaction's end in our DFT code (246 atoms): 14 s on one H100.", "HISS single point with a search for lower states in our DFT code, 4 runs (246 to 248 atoms): 43 to 55 s each on one H100.", "HISS single point with a search for lower states in our DFT code (247 atoms): 47 s on one H200.", "RPBE single point with a search for lower states in our DFT code, 5 runs (246 to 248 atoms): 61 to 127 s each on 16 vCPUs (AMD EPYC, Intel Xeon).", "r²SCAN+rVV10 single point with a search for lower states in our DFT code, 5 runs (246 to 248 atoms): 88 to 301 s each on 16 vCPUs (AMD EPYC, Intel Xeon).", "r²SCAN displacements of hydrogen in our DFT code, 3 runs (248 atoms): 241 to 414 s each on 16 vCPUs (Intel Xeon)."]}